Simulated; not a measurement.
{"formula": "Na5AuSe12", "space_group": "P2_1", "property": "effective masses", "method": {"name": "r²SCAN+rVV10 without spin–orbit coupling or phonons, as the bare bands' conductivity masses, averaged over each edge's carriers at 300 K", "program": "The DFT code and BoltzTraP2 26.3.1", "known_error": "In our tests against HSE06 with spin–orbit coupling, r²SCAN's mean masses were 8% off for the electrons of 12 semiconductors and 13% off for the holes of nine, which were mostly too light."}, "notes": ["A carrier's mass is the harmonic mean over directions.", "The distance to the next band is the least at one k-point, among the states within 0.1 eV of the edge.", "Coordinates of k are in the reciprocal axes of the conventional cell."], "caution": "The crystal's structure or ground state is in some doubt; see the notes after the results.", "values": {"electron_mass_mₑ": 2.3, "electron_masses_by_direction_mₑ": {"along b": 1.6, "at 10° from [101]": 2.2, "at 2° from [10−1]": 4.4}, "electron_density_of_states_mass_mₑ": 2.9, "effective_density_of_conduction_states_at_300_K_per_cm3": 1.2e+20, "conduction_bottom_at": "near k = (0.47, 0, −0.12)", "distance_to_the_next_conduction_band_eV": 0.0, "hole_mass_mₑ": 2.1, "hole_masses_by_direction_mₑ": {"along b": 1.6, "at 19° from [101]": 1.7, "at 10° from [10−1]": 4.2}, "hole_density_of_states_mass_mₑ": 2.9, "effective_density_of_valence_states_at_300_K_per_cm3": 1.2e+20, "valence_top_at": "near k = (0.05, 0, 0.4)", "distance_to_the_next_valence_band_eV": 0.0}, "structure": {"cell": {"a": 7.142, "b": 16.556, "c": 8.281, "beta": 107.22}, "sites": [["Na", "2a", 0.1224, 0, 0.0967], ["Na", "2a", 0.23, 0.1955, 0.0148], ["Na", "2a", 0.208, 0.7749, 0.3477], ["Na", "2a", 0.2852, 0.5548, 0.5776], ["Na", "2a", 0.3408, 0.3722, 0.2902], ["Au", "2a", 0.2114, 0.7847, 0.8427], ["Se", "2a", 0.003, 0.849, 0.573], ["Se", "2a", 0.0377, 0.6514, 0.7547], ["Se", "2a", 0.0464, 0.5919, 0.227], ["Se", "2a", 0.0933, 0.3553, 0.9405], ["Se", "2a", 0.1516, 0.9759, 0.5502], ["Se", "2a", 0.2323, 0.1793, 0.4845], ["Se", "2a", 0.3152, 0.5872, 0.1163], ["Se", "2a", 0.3548, 0.3891, 0.8313], ["Se", "2a", 0.3915, 0.943, 0.415], ["Se", "2a", 0.3896, 0.9167, 0.9182], ["Se", "2a", 0.4245, 0.7221, 0.1118], ["Se", "2a", 0.4856, 0.2028, 0.36]], "relaxed_in": "r²SCAN+rVV10", "starting_structure": "a measured one from the Crystallography Open Database"}, "ground_state": {"method": "r²SCAN+rVV10", "program": "dft", "energy_above_hull_meV_per_atom": 0, "magnetic_order": "none"}, "notes_on_the_results": {"notes": ["The remaining notes are on the crystal's structure and ground state.", "At its size, the gap in r²SCAN+rVV10 is typically 20 to 40% too narrow, by our tests, and can be under half the real one."]}, "run_times": {"this_property": ["r²SCAN+rVV10 single point with band energies, 7 runs (36 atoms, 12 k-points): from 21 s (bands at 1 k-point) to 6.2 min (bands at 253 k-points) on 16 vCPUs, summing to 23 min.", "BoltzTraP2, band interpolation and Boltzmann transport (36 atoms, 10 bands, 491 irreducible k-points): 8 s on 4 vCPUs (Intel Xeon).", "Together these used 6.2 vCPU-hours."]}}